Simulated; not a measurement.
{"film": "amorphous Ta₃N₅", "guest": "La", "charge": "+3", "method": "Plane-wave PAW DFT in our DFT code, at Γ, in fixed periodic cells with one added atom of the guest. Many starts were proposed by a learned potential, and r²SCAN found every structure here, with a cutoff of 330 eV, coarse grids and a held total spin. Energies are single points at those structures, with a free spin and the program's search for lower electronic states, in r²SCAN, r²SCAN+rVV10 and PBEsol at 570 eV, and in HSE06 and DD-PBE0 at 510 eV. (The cutoffs are smooth, and the program's warnings quote their upper ends, 10% higher.) Another method may prefer another site, spin or path than r²SCAN's. DD-PBE0 is PBE0 with 1/ε∞ of exact exchange, here 0.11. A full shell with a wide gap was tested for a magnetic state only in r²SCAN. There is no spin–orbit coupling, and no thermal or zero-point term. A cell's highest filled and lowest empty Kohn–Sham levels are given where they lie at the guest, shifted for its images, which can put them outside the gap.", "cells": "The film is modelled by 5 periodic cells, with no surface, which were chosen from 8 for a low energy and a wide gap. They were quenched from the melt, with springs to keep hot anions from pairing: 3 by the learned potential NEP89, under 1 GPa, at a median of about 40 K/ps and 2 by the learned potential PET-MAD-S 1.6 at a median of about 300 K/ps. The learned potential PET-MAD-S 1.6 then annealed each briefly and kept whichever of 230 or more local disturbances lowered it, and r²SCAN+rVV10 relaxed it to zero stress. This record uses 2 of them.", "check_against_measurements": "This film and charge haven't been checked. In the method's main check, which it missed, singly charged ions' barriers in SiO₂ and As₂Se₃ were about a quarter too low. Six looser comparisons were from 56% too low to 31% too high, and four disputed or doubtful measurements were missed by factors of 2 to 9.", "known_errors": "Cells' barriers scatter by a median 21% of their mean. A missed chain leaves a barrier too high, and a missed site too low. Searched twice as hard from another seed, 11 barriers under 2.8 eV moved by a mean of 7% (37% at worst). Higher ones are usually too high: 11 moved by a mean of 12% (39% at worst), mostly downwards. The RPA, at r²SCAN's structures, differed from 113 full shells' barriers by a mean of 4%, and VASP's r²SCAN from 14 barriers by 1%. In cells four times as large, 9 barriers at charge +1 moved by a mean of 1.4%, and 3 other saddles weren't found again. Real films have rarer and deeper traps, and other defects, than a few small cells do.", "film_alone": {"atoms_in_a_cell": {"N": 70, "Ta": 42}, "density_g_per_cm3": 10.28, "r²SCAN_permittivity_at_Γ_as_a_median_of_three_cells": {"static": 42.15, "optical": 8.98}, "gap_at_Γ_eV": {"r²SCAN": 1.71, "r²SCAN+rVV10": 1.7, "PBEsol": 1.41, "HSE06": 2.33, "DD-PBE0": 2.14}}, "definitions": "A cell's barrier is the highest top on the lowest chain of hops found that takes the guest from its lowest site to a site at least 10 Å away, and counts from the lowest site. The search, in r²SCAN, pulled the guest from the low sites in many directions, ran elastic bands between some of them, converged the saddles that mattered, and relaxed to both sides of each. The other methods were run only at the first site and r²SCAN's one or two highest tops, so they can miss their own highest. It's that atom's own barrier, with no field and no other defect. The charge is the whole cell's, and the barrier has no correction for its images. The film's strain energy is that of its atoms as they stand, with the guest taken away, over the untouched film. Its lasting change compares the last site with the first, each emptied and relaxed. Two of the film's atoms count as bonded up to 0.33 Å over their covalent radii's sum, unless both are Si, Ge, B or P and they share two or more N, O or C neighbours. A bond is listed as broken or made only if their distance also changes by over 0.5 Å, and a metal's contacts with metals, Si or Ge aren't listed.", "this_charge's_mean_energy_over_the_stablest_at_mid-gap_eV": {"r²SCAN": 0.0, "HSE06": 0.0}, "mean_barrier_eV": {"r²SCAN": 6.52, "r²SCAN+rVV10": 6.52, "PBEsol": 5.85, "HSE06": 6.46, "DD-PBE0": 6.36}, "methods_spread_percent_of_r²SCAN's": 10, "methods_agree_on_the_cells'_order": true, "rates": {"about": "log₁₀ of the rate a second of such a move, from each method's mean barrier, with an assumed prefactor of 10¹³ a second, no field, and the film and the charge unchanged. An error of 0.2 eV is 1.5 powers of ten at 400 °C.", "100 °C": {"r²SCAN": -75.1, "r²SCAN+rVV10": -75.1, "PBEsol": -66.0, "HSE06": -74.2, "DD-PBE0": -72.9, "r²SCAN's_slowest_and_fastest_cells": [-85.9, -64.1]}, "400 °C": {"r²SCAN": -35.8, "r²SCAN+rVV10": -35.8, "PBEsol": -30.8, "HSE06": -35.4, "DD-PBE0": -34.6, "r²SCAN's_slowest_and_fastest_cells": [-41.8, -29.8]}}, "by_cell": {"cell 1": {"search": "6 paths that a learned potential proposed, 191 pulls and 14 bands met 87 sites and 24 converged saddles, in 10,782 force calls, of which the last 5,065 gained little or nothing.", "barrier_eV": {"r²SCAN": 7.32, "r²SCAN+rVV10": 7.29, "PBEsol": 6.66, "HSE06": 7.34, "DD-PBE0": 7.15}, "r²SCAN": {"lowest_site": {"film's_bonds_changed": "none", "neighbours_Å": "N 2.38, N 2.38, N 2.52, N 2.57, N 2.75, N 2.90, N 3.28", "guest's_Bader_charge_e": 2.04, "cell's_moment_μB": 0, "film's_strain_energy_eV": 1.64, "atoms_within_3.6_Å_of_the_guest_xyz": "N 1.87 0.16 -1.46; N -0.50 -1.80 1.47; N -1.74 1.27 -1.29; N 1.21 2.22 0.46; N -2.27 0.44 1.48; N -2.36 -1.38 -0.98; Ta -3.13 0.28 -0.28; N 2.17 0.18 2.45; Ta -1.48 -0.98 3.00; Ta 2.54 2.16 -1.12; Ta 0.24 -3.48 0.80"}, "highest_top": {"distance_from_the_lowest_site_Å": 8.6, "film's_bonds_changed_since_then": {"broken": {"Ta–N": 11}, "made": {"Ta–N": 9}}, "neighbours_Å": "N 2.37, N 2.38, N 2.42, N 2.52, N 2.67, N 2.87, N 2.94, Ta 2.96, N 3.23", "guest's_Bader_charge_e": 1.91, "cell's_moment_μB": 0, "film's_strain_energy_eV": 7.49, "atoms_within_3.6_Å_of_the_guest_xyz": "N -1.18 -2.02 0.38; N 1.83 0.88 1.25; N -1.16 1.64 1.34; N -2.20 0.37 -1.17; N 0.95 0.44 -2.46; N 1.80 -2.20 -0.39; N -0.01 2.91 -0.45; Ta 1.25 -1.54 -2.19; Ta 0.75 2.58 1.41; N -0.91 -0.84 2.98; Ta -2.79 -1.55 -0.74; Ta -2.09 2.56 -0.23; Ta 0.38 -3.33 0.54"}, "hops": [{"top_eV": 5.23, "neighbours_at_the_top_Å": "N 2.25, N 2.38, N 2.39, N 2.43, N 2.86, N 3.03", "next_site_eV": 4.19, "neighbours_there_Å": "N 2.33, N 2.36, N 2.38, N 2.50, N 2.53, N 2.58, N 2.59", "guest_moves_Å": 4.4, "film's_largest_move_Å": 2.6, "lesser_sites_passed": 1}, {"top_eV": 6.34, "neighbours_at_the_top_Å": "N 2.33, N 2.33, N 2.35, N 2.46, N 2.54, N 2.62, N 2.74", "next_site_eV": 3.74, "neighbours_there_Å": "N 2.26, N 2.54, N 2.55, N 2.60, N 2.62, N 2.68, N 2.75", "guest_moves_Å": 2.1, "film's_largest_move_Å": 2.1, "lesser_sites_passed": 2}, {"top_eV": 5.34, "neighbours_at_the_top_Å": "N 2.37, N 2.38, N 2.46, N 2.55, N 2.62, N 3.00, N 3.04, N 3.09, N 3.36", "next_site_eV": 3.88, "neighbours_there_Å": "N 2.37, N 2.37, N 2.49, N 2.58, N 2.63, N 2.95, N 3.13, N 3.16, N 3.27", "guest_moves_Å": 1.4, "film's_largest_move_Å": 2.0, "lesser_sites_passed": 1}, {"top_eV": 6.21, "neighbours_at_the_top_Å": "N 2.36, N 2.38, N 2.43, N 2.55, N 2.57, N 2.58, N 3.13", "next_site_eV": 5.18, "neighbours_there_Å": "N 2.37, N 2.40, N 2.49, N 2.51, N 2.70, N 2.71, N 3.20, N 3.27", "guest_moves_Å": 1.8, "film's_largest_move_Å": 1.8, "lesser_sites_passed": 2}, {"top_eV": 7.32, "neighbours_at_the_top_Å": "N 2.37, N 2.38, N 2.42, N 2.52, N 2.67, N 2.87, N 2.94, Ta 2.96, N 3.23", "next_site_eV": 2.44, "neighbours_there_Å": "N 2.42, N 2.48, N 2.50, N 2.51, N 2.51, N 2.72, N 2.73, N 3.16", "guest_moves_Å": 2.6, "film's_largest_move_Å": 1.9, "lesser_sites_passed": 2}, {"top_eV": 5.33, "neighbours_at_the_top_Å": "N 2.12, N 2.47, N 2.52, N 2.67, N 2.79, N 2.80, N 2.97, Ta 2.98, N 3.03", "next_site_eV": 3.7, "neighbours_there_Å": "N 2.46, N 2.48, N 2.48, N 2.53, N 2.55, N 2.58, N 2.67, N 2.80, Ta 2.89, N 3.19", "guest_moves_Å": 3.7, "film's_largest_move_Å": 1.4, "lesser_sites_passed": 1}], "film's_bonds_changed_at_the_end": {"made": {"Ta–N": 1}}, "lasting_change_in_the_film_eV": 0.0}}, "cell 2": {"search": "3 paths that a learned potential proposed, 172 pulls and 12 bands met 71 sites and 15 converged saddles, in 9,253 force calls, of which the last 5,020 gained little or nothing.", "barrier_eV": {"r²SCAN": 5.71, "r²SCAN+rVV10": 5.75, "PBEsol": 5.03, "HSE06": 5.59, "DD-PBE0": 5.56}, "r²SCAN": {"lowest_site": {"film's_bonds_changed": {"broken": {"Ta–N": 2}, "made": {"Ta–N": 4}}, "neighbours_Å": "N 2.40, N 2.48, N 2.48, N 2.69, N 2.75, N 2.93, N 3.04, N 3.07, N 3.12", "guest's_Bader_charge_e": 2.06, "cell's_moment_μB": 0, "film's_strain_energy_eV": 1.89, "atoms_within_3.6_Å_of_the_guest_xyz": "N 0.75 1.01 2.05; N -0.37 2.42 -0.41; N 1.88 -1.40 0.81; N -1.22 -2.34 -0.46; N -2.73 0.18 -0.22; N 2.62 1.32 0.00; N 1.03 -1.97 -2.08; N 0.52 0.87 -2.89; N -1.99 -0.72 2.30; Ta -0.90 2.32 -2.23; Ta 2.73 0.47 1.89; Ta -2.77 -1.72 0.83; Ta 0.69 -3.28 -0.63; N 0.48 -1.26 3.19; Ta -0.11 2.90 1.93"}, "highest_top": {"distance_from_the_lowest_site_Å": 8.3, "film's_bonds_changed_since_then": {"broken": {"Ta–N": 13}, "made": {"Ta–N": 10}}, "neighbours_Å": "N 2.22, N 2.46, N 2.46, N 2.51, N 2.64, N 2.70, N 2.95, N 3.15", "guest's_Bader_charge_e": 1.9, "cell's_moment_μB": 0, "film's_strain_energy_eV": 5.93, "atoms_within_3.6_Å_of_the_guest_xyz": "N -1.42 -1.48 0.86; N 1.39 -0.62 -1.93; N 1.31 2.08 0.12; N 0.85 -0.14 2.36; N -1.20 -1.48 -1.84; N -0.03 1.60 -2.18; N -1.48 2.29 1.11; Ta 1.96 1.46 -1.80; Ta -1.13 -0.83 2.71; Ta -1.39 0.39 -2.70; N 3.09 0.07 0.61; Ta 2.17 1.44 1.96; Ta -1.96 -2.69 -0.55; N -2.89 0.95 -1.54; Ta 0.08 3.45 0.77"}, "hops": [{"top_eV": 3.81, "neighbours_at_the_top_Å": "N 2.32, N 2.60, N 2.66, N 2.67, N 2.67, N 2.75, N 2.75, N 2.82, N 3.26", "next_site_eV": 2.29, "neighbours_there_Å": "N 2.38, N 2.43, N 2.47, N 2.48, N 2.70, N 2.90, N 2.97, N 2.99, N 3.19", "guest_moves_Å": 0.6, "film's_largest_move_Å": 3.9, "lesser_sites_passed": 1}, {"top_eV": 5.59, "neighbours_at_the_top_Å": "N 2.32, N 2.41, N 2.55, N 2.58, N 2.75, N 2.78, N 2.92", "next_site_eV": 2.66, "neighbours_there_Å": "N 2.33, N 2.39, N 2.45, N 2.46, N 2.54, N 2.60, N 2.89", "guest_moves_Å": 4.2, "film's_largest_move_Å": 0.7, "lesser_sites_passed": 1}, {"top_eV": 3.29, "neighbours_at_the_top_Å": "N 2.29, N 2.37, N 2.42, N 2.46, N 2.54, N 2.56, N 2.83", "next_site_eV": 1.53, "neighbours_there_Å": "N 2.33, N 2.35, N 2.43, N 2.46, N 2.57, N 2.62, N 2.75, N 3.18", "guest_moves_Å": 0.2, "film's_largest_move_Å": 2.1, "lesser_sites_passed": 1}, {"top_eV": 3.98, "neighbours_at_the_top_Å": "N 2.32, N 2.36, N 2.47, N 2.51, N 2.52, N 2.79, N 2.96, N 2.99", "next_site_eV": 2.07, "neighbours_there_Å": "N 2.27, N 2.41, N 2.48, N 2.53, N 2.58, N 2.69, N 2.87, N 2.88", "guest_moves_Å": 3.1, "film's_largest_move_Å": 3.0, "lesser_sites_passed": 3}, {"top_eV": 5.71, "neighbours_at_the_top_Å": "N 2.22, N 2.46, N 2.46, N 2.51, N 2.64, N 2.70, N 2.95, N 3.15", "next_site_eV": 3.2, "neighbours_there_Å": "N 2.36, N 2.37, N 2.47, N 2.53, N 2.73, N 2.88, N 2.95, N 3.12, N 3.28", "guest_moves_Å": 3.5, "film's_largest_move_Å": 1.7, "lesser_sites_passed": 3}], "film's_bonds_changed_at_the_end": {"broken": {"Ta–N": 11}, "made": {"Ta–N": 10}}, "lasting_change_in_the_film_eV": 1.95}}}, "doubts": ["Some of these results are doubtful; see the notes after them."], "notes_on_the_results": {"doubts": ["In cell 1 the guest leaves the film damaged, so a lower way probably exists, which may be a collective one.", "In cell 2 the guest leaves the film damaged, so a lower way probably exists, which may be a collective one."]}, "run_times": ["further relaxations at one charge, in r²SCAN at the searches' cutoff, in our DFT code, 2 runs (113 atoms): 1,542 to 2,183 s each on 8 vCPUs (Intel Xeon).", "a stretch of the search for hops, in r²SCAN at the searches' cutoff, in our DFT code, 5 runs (113 atoms): 2,370 to 8,915 s each on 16 vCPUs (AMD EPYC, Intel Xeon).", "searches for saddles and their ends with a learned potential, and not DFT, 4 runs (113 atoms): 509 to 1,049 s each on one shared H100.", "saddles from proposed paths, in r²SCAN at the searches' cutoff, in our DFT code, 2 runs (113 atoms): 3,742 to 12,388 s each on 8 vCPUs (AMD EPYC, Intel Xeon).", "bands that could complete a lower chain, in r²SCAN at the searches' cutoff, in our DFT code (113 atoms): 62 s on one H100.", "single points in r²SCAN, with the search for lower states, in our DFT code, 8 runs (112 to 113 atoms): 146 to 764 s each on 8 vCPUs (AMD EPYC, AMD EPYC 9755).", "single points in r²SCAN, then r²SCAN+rVV10, then PBEsol, with the search for lower states, in our DFT code, 5 runs (113 atoms): 208 to 1,041 s each on 8 vCPUs (AMD EPYC 9755, Intel Xeon).", "single points in HSE06, then DD-PBE0, with the search for lower states, in our DFT code, 5 runs (113 atoms): 19 to 74 s each on one H100.", "relaxations of the film with the guest taken out, in r²SCAN at the searches' cutoff, in our DFT code, 2 runs (112 atoms): 286 to 393 s each on 4 vCPUs (AMD EPYC 9755)."]}